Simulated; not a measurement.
{"formula": "Ca4Cu3Si", "space_group": "Pmm2", "property": "relaxed structure and formation energy", "method": {"name": "r²SCAN", "program": "dft", "known_error": "On alloys and other crystals with few anions or none in our tests, it missed measured formation enthalpies by 0.05 eV per atom and volumes by 1.5% on average. Its competing phases and elements may have used any of our builds. Put on one zero, their energies agreed within 0.13 meV per atom in nine of ten, but about one magnetic run in fifty ended in another state."}, "notes": ["A learned potential took the relaxation's first steps, and DFT finished it. No distortion of lower symmetry was looked for, except any that an order of spins or orbitals brings, so the crystal may be unstable against one.", "The hull is built from a list of measured and predicted phases of these elements, in the same method. Most of those were relaxed by a learned potential and then loosely by DFT, which in a few left the potential's cell as it was.", "In our tests the cohesive energies of 22 transition metals missed by 0.4 eV per atom on average, and a compound carries its elements' errors in proportion.", "The states at the Fermi level are averaged over about 0.1 eV.", "A label such as Ca1 counts that element's sites, in the structure's order.", "The formation energy is relative to fcc Ca, fcc Cu and diamond Si.", "Our list of phases has no other structure of this formula, so none was compared."], "structure": {"cell": {"a": 4.234, "b": 4.41, "c": 10.268}, "sites": [["Ca", "1a", 0, 0, 0], ["Ca", "1b", 0, 0.5, 0.4964], ["Ca", "1c", 0.5, 0, 0.2838], ["Ca", "1d", 0.5, 0.5, 0.786], ["Cu", "1a", 0, 0, 0.6948], ["Cu", "1b", 0, 0.5, 0.1873], ["Cu", "1c", 0.5, 0, 0.5858], ["Si", "1d", 0.5, 0.5, 0.0902]], "relaxed_in": "r²SCAN", "before_relaxation": {"source": "a calculated one from the Alexandria database", "space_group": "Pmm2", "cell": {"a": 4.24, "b": 4.377, "c": 10.466}, "sites": [["Ca", "1a", 0, 0, 0], ["Ca", "1b", 0, 0.5, 0.4965], ["Ca", "1c", 0.5, 0, 0.281], ["Ca", "1d", 0.5, 0.5, 0.7868], ["Cu", "1a", 0, 0, 0.6991], ["Cu", "1b", 0, 0.5, 0.189], ["Cu", "1c", 0.5, 0, 0.5813], ["Si", "1d", 0.5, 0.5, 0.0875]]}}, "values": {"formation_energy_eV_per_atom": -0.227, "energy_above_hull_meV_per_atom": 46, "cohesive_energy_eV_per_atom": 3.31, "band_gap_eV": 0.0, "states_at_fermi_level_per_eV_per_atom": 0.5, "unenhanced_sommerfeld_coefficient_mJ_per_K2_per_mol_of_atoms": 1.18, "density_g_per_cm3": 3.28, "volume_Å3_per_atom": 23.97, "magnetic_order": "none", "dimensions_of_bonding": 3, "is_polar": true, "nearest_neighbours_Å": {"Cu–Si": 2.34, "Cu–Cu": 2.39, "Ca–Cu": 2.93, "Ca–Si": 2.97}, "neighbours": {"Ca1": "3 Cu (2 at 2.93 and 1 at 3.13 Å), 4 Si at 3.19 Å and 6 Ca (2 at 3.60 and 4 at 3.76 Å)", "Ca2": "7 Cu (2 at 3.00, 1 at 3.17 and 4 at 3.19 Å) and 6 Ca (2 at 3.65 and 4 at 3.76 Å)", "Ca3": "2 Si at 2.97 Å, 5 Cu (1 at 3.10 and 4 at 3.21 Å) and 6 Ca (2 at 3.60 and 4 at 3.76 Å)", "Ca4": "6 Cu (2 at 3.01 and 4 at 3.20 Å), 1 Si at 3.12 Å and 6 Ca (2 at 3.65 and 4 at 3.76 Å)", "Cu1 and Cu3": "2 Cu at 2.39 Å (124° apart) and 7 Ca at 3.00 to 3.20 Å", "Cu2": "2 Si at 2.34 Å (130° apart) and 7 Ca (2 at 2.93, 1 at 3.17 and 4 at 3.21 Å)", "Si": "2 Cu at 2.34 Å (130° apart) and 7 Ca (2 at 2.97, 1 at 3.12 and 4 at 3.19 Å)"}, "lowest_mixture_of_other_formulas": [{"formula": "CaCu", "space_group": "P2_1/m", "share_of_atoms": 0.438, "formation_energy_eV_per_atom": -0.108, "structure_is_from": "the Materials Project"}, {"formula": "Ca2Si", "space_group": "Pnma", "share_of_atoms": 0.375, "formation_energy_eV_per_atom": -0.544, "structure_is_from": "the Materials Project"}, {"formula": "CaCu5", "space_group": "P6/mmm", "share_of_atoms": 0.188, "formation_energy_eV_per_atom": -0.115, "structure_is_from": "the Materials Project"}], "energy_above_that_mixture_meV_per_atom": 46}, "notes_on_the_results": {"notes": ["The relaxed crystal is itself among the listed phases, one from Alexandria.", "No lower state came from starting with parallel or opposed spins. The first, coarse run had moments, which died in the relaxation."]}, "run_times": {"relaxation_and_ground_state": ["The learned potential PET-MAD, first guess at the structure, which DFT may not use (8 atoms): 12 s on 4 vCPUs (AMD EPYC).", "r²SCAN single point, 11 runs (8 atoms): from 13 s (168 k-points, light settings) to 54 s (168 k-points, spin-polarised, light settings) on 4 vCPUs (AMD EPYC), summing to 6.3 min.", "r²SCAN relaxation, 2 runs (8 atoms, 196 k-points, spin-polarised, 6 steps): 41 to 42 s each on 16 vCPUs (AMD EPYC).", "r²SCAN single point with band energies (8 atoms, 252 k-points, bands at 225 k-points): 16 s on 16 vCPUs (AMD EPYC).", "Together these used 52 vCPU-minutes."]}}